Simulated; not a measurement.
{"material": "amorphous SiO₂/largely crystalline HfO₂ with an oxide layer of 50% B and 50% Pa, at 3.6×10¹⁴ cations/cm²", "family": "thinner and thicker dipole layers between amorphous silica and largely crystalline hafnia", "design": {"dopant": "Pa", "codopant": "B", "share": 50, "cations": 4}, "added_cations_1e14_per_cm2": {"B": 1.81, "Pa": 1.81}, "method": "Learned potentials made this structure. NEP89 quenched the two films, and PET-MAD relaxed them, and then, with every mass set to 25 u, melted the middle of the stack at 5000 K, held it at 3200 K for 4.5 ps, cooled it to 1400 K in 9 ps and then to 100 K, and relaxed it. r²SCAN at 500 eV (PAW, Γ point, dipole correction) then relaxed it for up to 12 steps, towards 0.12 eV/Å. Atoms tagged 0 stayed where the potentials put them, and those tagged 2 moved as one body. The undoped stacks' and crystalline oxides' values were calculated beforehand in the DFT code, with the same PAW files. A threshold shift is the vacuum step of a blank, which is the same stack with a layer of HfO₂, less this stack's. The blank's layer has as many cations as this one. What HSE06 adds to the blank is taken from a blank with eight. No cell was tested for whether bonds still join the silica to the hafnia.", "check_against_measurements": "At this dose the method failed its check. With La, Al and Y, mean shifts from the blank were 0.165 V off, where predicting no shift gives 0.166, though the three came out in the measured order. From the stack with no layer, which wasn't the check's zero, they were 0.05 V off. The measured values were interpolated or scaled from other doses, and the other elements and quantities are unchecked at this one. No measured shift was compared for B. No measured shift was compared for Pa.", "limits": "There is no silicon channel, gate metal or fixed charge, and the layer was put at the interface by hand. The potentials have no explicit long-range electrostatics. PET-MAD's energies favour large dipoles more than r²SCAN's do, so it probably exaggerates differences between layers. The slab's free faces can set its gap. The melt's height is fixed by an assumed volume for each oxide, which the added thickness mostly repeats.", "note": "This is one small glass. Its step scatters from glass to glass by 0.6 to 1.2 V, depending on the layer, so only the mean of many is a prediction. A state's shares are as the DFT code divides it among the atoms, and another division would give other shares.", "zero_of_the_shifts": "The blank only adds HfO₂ to HfO₂, which should shift nothing, yet its vacuum step lies 0.21 ± 0.05 V from that of the stack with no layer, for an unknown cause. So the zero of these shifts is unsure by about that much, and those from the blank were mostly more negative than the measured ones.", "threshold_shift_of_all_cells_V": {"mean": -0.231, "standard_error": 0.065, "cells": 126, "mean_from_the_stack_with_no_layer": -0.014}, "r2SCAN": {"vacuum_step_hafnia_less_silica_eV": -1.011, "slab_gap_eV": 2.904, "highest_filled_state_shares": {"Si": 0.0, "O": 0.92, "Hf": 0.06, "B": 0.0, "Pa": 0.01}, "lowest_empty_state_shares": {"Si": 0.0, "O": 0.09, "Hf": 0.0, "B": 0.0, "Pa": 0.9}, "threshold_shift_V": -1.153, "largest_force_left_eV_per_angstrom": 0.116, "dopants": {"B": {"effective_coordination_number": 2.98, "oxygen_bond_angstrom": 1.368, "share_of_its_oxygens_on_Si": 0.17, "share_of_its_oxygens_on_Hf": 0.67}, "Pa": {"effective_coordination_number": 5.76, "oxygen_bond_angstrom": 2.163, "share_of_its_oxygens_on_Si": 0.31, "share_of_its_oxygens_on_Hf": 0.69}}, "Si_O_Si_bridges": 40, "oxygens_on_one_Si": 15, "O_O_bonds": 0}, "structure_from_the_learned_potentials": {"cell_angstrom": [10.5, 10.5, 28.0], "elements": "Si Si O O Si O Si O O O O O Si O O O Si O O O O Si O O Si O O O O O Si O O O O O O Si O O Si O O O Si O O O O O O Si O Si O O O Si O Si Si O Si Si Si Si Si O Si O Si O O O O Hf O Hf O O Hf O O Hf Hf Hf O Hf Hf O Hf O O O O O O O O Hf Hf O O O Hf Hf O Hf O O O O O Hf O O Hf Hf O O O Hf O O O O O Hf O O O Hf Hf O O O O Hf Hf Hf O O O O O O O O B O Pa Pa B O O O", "tags": "111011001010100101001111001110011000111011100111001000000111101000000110222122221111121121111222212122212212221121122211112111211122212211212121111111111111", "positions_angstrom": [[8.52, 2.402, 15.568], [0.105, 3.411, 11.718], [8.768, 10.26, 11.305], [8.092, 8.083, 7.8], [0.155, 2.593, 9.051], [4.286, 8.894, 10.474], [3.524, 4.917, 7.825], [3.116, 3.634, 6.881], [3.023, 0.747, 10.774], [4.098, 6.416, 5.333], [4.078, 3.015, 11.494], [0.769, 2.7, 5.904], [2.946, 1.901, 11.948], [2.774, 8.664, 6.303], [2.64, 6.227, 7.466], [7.62, 1.642, 9.805], [5.498, 5.743, 5.966], [0.189, 3.784, 10.13], [1.29, 6.825, 5.378], [4.812, 10.078, 5.897], [1.659, 9.162, 9.886], [4.766, 3.532, 10.122], [9.975, 9.207, 17.114], [4.196, 4.186, 15.331], [6.309, 0.128, 6.092], [5.06, 5.32, 7.472], [1.8, 0.138, 18.625], [0.765, 7.339, 15.065], [3.621, 4.44, 9.37], [6.863, 2.955, 7.535], [2.055, 2.389, 6.86], [5.183, 2.204, 9.263], [3.245, 1.277, 13.395], [10.346, 6.828, 7.719], [1.585, 2.335, 8.418], [8.13, 5.674, 8.813], [1.484, 2.642, 12.059], [8.88, 1.248, 10.745], [6.828, 5.111, 15.676], [6.619, 6.899, 5.909], [9.387, 6.092, 12.548], [10.183, 1.184, 9.727], [1.652, 7.363, 18.971], [3.594, 10.123, 8.332], [2.75, 7.057, 6.072], [8.175, 5.741, 11.494], [6.122, 4.463, 10.317], [6.11, 8.821, 12.477], [6.418, 1.572, 5.332], [9.166, 7.465, 5.478], [9.285, 2.419, 11.818], [3.431, 10.082, 6.726], [10.021, 4.987, 5.967], [7.791, 7.989, 6.192], [2.642, 0.963, 6.362], [6.151, 4.342, 5.358], [6.517, 0.387, 7.676], [2.389, 7.631, 15.217], [8.284, 1.396, 14.355], [3.075, 9.907, 9.866], [8.389, 5.345, 15.34], [9.66, 3.036, 7.887], [7.194, 5.675, 10.214], [9.029, 7.041, 8.639], [10.364, 6.546, 6.108], [6.956, 3.012, 5.902], [6.589, 1.735, 8.562], [8.534, 3.008, 5.505], [9.867, 3.431, 6.313], [10.384, 4.794, 12.517], [5.572, 8.271, 11.134], [7.341, 9.453, 5.639], [6.002, 7.376, 22.662], [8.394, 9.124, 20.654], [3.194, 0.375, 22.609], [8.305, 5.522, 18.59], [5.673, 2.125, 20.851], [9.811, 0.372, 21.14], [6.001, 0.376, 22.662], [3.145, 9.126, 20.652], [3.064, 1.96, 18.474], [0.918, 10.453, 15.239], [0.8, 9.924, 12.473], [2.438, 5.256, 18.623], [10.448, 9.086, 10.932], [7.146, 9.124, 22.239], [9.01, 3.859, 15.102], [8.34, 2.222, 18.526], [4.56, 7.375, 21.135], [9.38, 7.707, 10.002], [3.009, 8.989, 18.52], [9.488, 3.919, 19.006], [5.308, 0.39, 15.015], [5.673, 5.624, 20.85], [3.144, 2.126, 20.653], [0.752, 0.372, 22.665], [3.144, 5.628, 20.653], [3.234, 6.324, 14.796], [8.442, 3.876, 22.614], [0.356, 7.23, 17.336], [1.898, 5.622, 22.24], [6.002, 3.876, 22.664], [0.422, 9.124, 20.852], [9.623, 0.507, 18.942], [7.147, 5.624, 22.24], [1.897, 2.123, 22.24], [3.711, 5.646, 17.038], [7.146, 2.124, 22.24], [0.752, 3.873, 22.668], [3.193, 3.875, 22.608], [1.763, 3.407, 18.716], [8.998, 6.08, 16.681], [8.394, 2.126, 20.656], [8.358, 9.386, 18.394], [9.288, 7.386, 18.91], [3.194, 7.376, 22.611], [9.81, 7.373, 21.14], [4.561, 3.876, 21.136], [6.408, 6.266, 18.191], [10.222, 7.503, 12.377], [1.025, 5.446, 17.268], [0.198, 9.014, 14.04], [0.422, 5.623, 20.853], [4.373, 0.241, 19.042], [6.226, 7.066, 10.332], [7.031, 3.851, 18.658], [0.421, 2.123, 20.855], [5.661, 0.224, 17.271], [7.418, 9.948, 16.359], [4.723, 2.033, 17.205], [0.754, 7.373, 22.665], [1.899, 9.122, 22.239], [9.81, 3.873, 21.141], [7.128, 0.587, 18.686], [8.443, 7.375, 22.614], [8.443, 0.374, 22.612], [4.243, 3.896, 18.954], [3.074, 0.301, 15.101], [4.561, 0.376, 21.137], [0.486, 0.523, 17.136], [5.672, 9.126, 20.849], [4.509, 7.505, 18.952], [8.394, 5.627, 20.655], [6.428, 8.628, 18.17], [2.249, 1.524, 16.569], [2.761, 8.897, 14.304], [2.249, 8.053, 16.78], [9.593, 1.95, 16.755], [5.786, 7.458, 18.404], [8.673, 6.196, 14.005], [7.064, 10.1, 14.256], [5.53, 4.087, 17.084], [3.632, 5.356, 15.67], [3.963, 9.74, 16.783], [7.228, 2.41, 16.578], [8.734, 9.04, 14.114]]}, "structure_after_r2SCAN": {"cell_angstrom": [10.5, 10.5, 28.0], "elements": "Si Si O O Si O Si O O O O O Si O O O Si O O O O Si O O Si O O O O O Si O O O O O O Si O O Si O O O Si O O O O O O Si O Si O O O Si O Si Si O Si Si Si Si Si O Si O Si O O O O Hf O Hf O O Hf O O Hf Hf Hf O Hf Hf O Hf O O O O O O O O Hf Hf O O O Hf Hf O Hf O O O O O Hf O O Hf Hf O O O Hf O O O O O Hf O O O Hf Hf O O O O Hf Hf Hf O O O O O O O O B O Pa Pa B O O O", "tags": "111011001010100101001111001110011000111011100111001000000111101000000110222122221111121121111222212122212212221121122211112111211122212211212121111111111111", "positions_angstrom": [[8.768, 2.126, 15.586], [0.158, 3.27, 11.73], [8.85, 10.191, 11.312], [8.092, 8.083, 7.8], [0.152, 2.562, 9.041], [4.322, 8.81, 10.423], [3.524, 4.917, 7.825], [3.116, 3.634, 6.881], [3.085, 0.652, 10.788], [4.098, 6.416, 5.333], [4.084, 2.944, 11.504], [0.769, 2.7, 5.904], [3.003, 1.779, 11.98], [2.774, 8.664, 6.303], [2.64, 6.227, 7.466], [7.608, 1.568, 9.815], [5.498, 5.743, 5.966], [0.226, 3.707, 10.16], [1.29, 6.825, 5.378], [4.812, 10.078, 5.897], [1.681, 9.096, 9.887], [4.763, 3.496, 10.135], [10.164, 8.864, 17.124], [4.466, 3.884, 15.306], [6.309, 0.128, 6.092], [5.06, 5.32, 7.472], [2.028, -0.202, 18.649], [0.964, 7.042, 15.063], [3.637, 4.427, 9.372], [6.863, 2.955, 7.535], [2.055, 2.389, 6.86], [5.178, 2.185, 9.252], [3.324, 1.111, 13.408], [10.346, 6.828, 7.719], [1.585, 2.335, 8.418], [8.13, 5.674, 8.813], [1.515, 2.465, 12.075], [8.902, 1.168, 10.713], [7.061, 4.816, 15.76], [6.619, 6.899, 5.909], [9.459, 5.918, 12.555], [10.173, 1.136, 9.665], [1.888, 7.014, 18.981], [3.594, 10.123, 8.332], [2.75, 7.057, 6.072], [8.238, 5.616, 11.498], [6.143, 4.395, 10.335], [6.182, 8.783, 12.409], [6.418, 1.572, 5.332], [9.166, 7.465, 5.478], [9.312, 2.32, 11.8], [3.431, 10.082, 6.726], [10.021, 4.987, 5.967], [7.791, 7.989, 6.192], [2.642, 0.963, 6.362], [6.151, 4.342, 5.358], [6.517, 0.387, 7.676], [2.585, 7.34, 15.213], [8.526, 1.134, 14.362], [3.104, 9.834, 9.859], [8.602, 5.066, 15.365], [9.66, 3.036, 7.887], [7.232, 5.6, 10.225], [9.029, 7.041, 8.639], [10.364, 6.546, 6.108], [6.956, 3.012, 5.902], [6.589, 1.735, 8.562], [8.534, 3.008, 5.505], [9.867, 3.431, 6.313], [10.47, 4.641, 12.544], [5.622, 8.22, 11.08], [7.341, 9.453, 5.639], [6.238, 7.019, 22.677], [8.631, 8.768, 20.67], [3.431, 0.018, 22.624], [8.526, 5.173, 18.62], [5.909, 1.768, 20.866], [10.048, 0.014, 21.155], [6.238, 0.019, 22.677], [3.381, 8.769, 20.668], [3.292, 1.639, 18.504], [1.126, 10.112, 15.288], [0.896, 9.702, 12.547], [2.693, 4.933, 18.63], [10.506, 8.98, 10.979], [7.382, 8.768, 22.254], [9.238, 3.588, 15.103], [8.554, 1.888, 18.542], [4.796, 7.018, 21.15], [9.373, 7.68, 10.016], [3.228, 8.659, 18.53], [9.715, 3.568, 19.012], [5.471, 0.123, 15.003], [5.909, 5.268, 20.865], [3.38, 1.769, 20.668], [0.989, 0.015, 22.68], [3.38, 5.271, 20.668], [3.433, 6.022, 14.84], [8.679, 3.519, 22.629], [0.586, 6.888, 17.354], [2.134, 5.265, 22.255], [6.238, 3.519, 22.679], [0.659, 8.767, 20.867], [9.851, 0.167, 18.948], [7.383, 5.267, 22.256], [2.134, 1.766, 22.255], [3.986, 5.292, 17.049], [7.383, 1.767, 22.256], [0.988, 3.516, 22.683], [3.429, 3.518, 22.623], [2.004, 3.09, 18.737], [9.241, 5.767, 16.706], [8.63, 1.769, 20.671], [8.579, 9.032, 18.424], [9.522, 7.03, 18.938], [3.43, 7.018, 22.626], [10.046, 7.016, 21.156], [4.797, 3.519, 21.151], [6.63, 5.912, 18.23], [10.306, 7.314, 12.369], [1.288, 5.121, 17.256], [0.325, 8.717, 14.08], [0.658, 5.266, 20.868], [4.609, -0.108, 19.052], [6.277, 6.985, 10.344], [7.251, 3.509, 18.67], [0.658, 1.766, 20.87], [5.856, -0.11, 17.277], [7.554, 9.65, 16.293], [4.946, 1.714, 17.217], [0.99, 7.016, 22.68], [2.135, 8.765, 22.254], [10.046, 3.516, 21.156], [7.36, 0.236, 18.669], [8.679, 7.018, 22.63], [8.68, 0.017, 22.628], [4.482, 3.551, 18.966], [3.249, 0.032, 15.094], [4.798, 0.02, 21.152], [0.701, 0.189, 17.176], [5.908, 8.769, 20.864], [4.738, 7.172, 18.953], [8.63, 5.27, 20.67], [6.659, 8.277, 18.141], [2.45, 1.204, 16.598], [2.969, 8.606, 14.298], [2.468, 7.731, 16.786], [9.819, 1.624, 16.762], [6.013, 7.112, 18.406], [8.795, 5.963, 14.042], [7.23, 9.911, 14.224], [5.754, 3.736, 17.091], [3.883, 5.036, 15.671], [4.142, 9.451, 16.78], [7.464, 2.134, 16.581], [8.864, 8.809, 14.103]]}, "run_times": ["melt and quench of 2 cells with the learned potential PET-MAD, 64 runs (156 atoms): 2,902 to 4,770 s each on 4 vCPUs (AMD EPYC).", "r²SCAN relaxation, 127 runs (156 atoms): 248 to 3,036 s each on 16 vCPUs (AMD EPYC, Intel Xeon).", "HSE06 single point, 4 runs (156 atoms): 382 to 562 s each on 16 vCPUs (AMD EPYC)."]}